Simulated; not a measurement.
{"formula": "PrRu4P12", "space_group": "Im-3", "property": "the elastic constants, and the bulk, shear and Young's moduli", "method": {"name": "small strains, starting from the crystal as relaxed in r²SCAN+rVV10", "program": "our DFT code", "run_in": "r²SCAN+rVV10", "as_run": ["Our DFT code strained the relaxed crystal, in r²SCAN+rVV10."], "in_general": "The cell is strained slightly along each independent direction, its atoms are relaxed, and the elastic constants are read from the stresses, in the ground state's own method and magnetic order. The moduli are Hill's means for a dense polycrystal at 0 K. They say how a perfect crystal gives at first, and nothing of when it yields or breaks. Our DFT code, VASP or ABINIT gives the forces and stresses, and our own scripts fit the constants to them. Outside our DFT code they also relax the atoms, and they correct VASP's stress for its cutoff.", "caveats": ["Our PAW files hold the 4f electrons of Pr in the core, as those of a trivalent ion, so its 4f moments and levels are left out unless a method treats that shell by name."]}, "notes": ["Our DFT code strained the relaxed crystal, in r²SCAN+rVV10."], "structure": {"cell": {"a": 8.062}, "sites": [["Pr", "2a", 0, 0, 0], ["Ru", "8c", 0.25, 0.25, 0.25], ["P", "24g", 0, 0.1437, 0.358]], "relaxed_in": "r²SCAN+rVV10", "starting_structure": "a calculated one from the Materials Project"}, "values": {"bulk_modulus_in_GPa": 178, "shear_modulus_in_GPa": 112, "Young's_modulus_in_GPa": 278}, "notes_on_the_results": {"notes": ["Elastic constants in GPa (atoms relaxed under strains of about 2%): C₁₁ = 325, C₁₂ = 105, C₄₄ = 113.", "A polycrystal, by Hill's mean: bulk modulus 178 GPa, shear modulus 112 GPa, Young's modulus 278 GPa, Poisson's ratio 0.24."]}, "run_times": {"this_calculation": ["Our DFT code, r²SCAN+rVV10 relaxation in a fixed cell for the elastic constants, 2 runs (17 atoms, 10×10×10 k-mesh, 5 steps): 2.9 to 3.4 min each on 16 vCPUs (Intel Xeon)."]}}